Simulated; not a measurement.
{"formula": "SrTi4O8", "space_group": "P-1", "property": "phonon spectrum", "method": {"name": "harmonic phonons by finite displacements in r²SCAN+U", "program": "The DFT code for the forces and phonopy 4.13 for the interpolation, with our own scripts for the force constants and sums", "known_error": "In our tests of r²SCAN on magnetic insulators, mostly with a U, the highest optical frequency at Γ, without any longitudinal shift, was typically 1% from the measured one and at worst 35% (17 crystals), and the entropy, which lacks the spins' part, up to 22% too low (4)."}, "notes": ["The force constants are from frozen waves at 8 distinct wavevectors, on a superlattice that is at least 12 Å across.", "Its magnetic state has less symmetry than its space group, as has any distortion that comes with it, which can split modes, and where it makes two kinds of one named point, the softer is listed.", "The LO–TO splitting is from Born charges and ε∞ found by perturbation theory with PBEsol+U, on the crystal as relaxed in PBEsol+U, with a U of 4 eV on Ti, so the longitudinal modes and the highest frequency are less sure than the rest.", "The optical frequencies at Γ are without the shift of the longitudinal modes.", "The sums over the modes are given whether or not the crystal survives to each temperature, and leave out anharmonicity, thermal expansion and the spins' part.", "An instability between the calculated wavevectors could be missed, as could a weak one to a uniform strain.", "The Debye temperature is that of a Debye spectrum with the same mean frequency, and can lie far from the usual one, which rests on the sound waves.", "The dispersion's lines are in the reciprocal axes of the conventional cell, and run from Γ up to the wave that doubles the primitive cell. A point with * is interpolated, which is least sure for the lowest branches, and can make a real mode imaginary. At ζ = 0 the longitudinal modes have their shift for that direction.", "Wavevectors q are in the reciprocal axes of the conventional cell.", "The remaining notes are on the crystal's structure and ground state.", "r²SCAN+U can choose the wrong magnetic order, or give one to a crystal that really has none.", "A U can give moments to a compound with one d electron that really has none, as it does the metal SrVO₃, and VO₂, whose ions really pair.", "With a U, an order of the d orbitals can distort a crystal far more than it really does."], "caution": "Some of these results are doubtful; see the notes after them.", "values": {"has_imaginary_modes": false, "highest_frequency_cm-1": 740, "optical_frequencies_at_gamma_cm-1": [88, 104, 128, 164, 167, 182, 215, 217, 222, 240, 301, 310, 313, 332, 352, 378, 385, 388, 396, 398, 404, 418, 432, 459, 471, 490, 505, 508, 535, 552, 583, 595, 610, 614, 637, 671], "highest_longitudinal_frequency_at_gamma_cm-1": 740, "frequencies_at_zone_boundary_cm-1": {"q = (0, 0, 1/2)": [45, 54, 81, 87, 112, 128, 163, 180, 187, 192, 221, 234, 240, 305, 311, 317, 332, 351, 380, 386, 388, 394, 396, 403, 418, 444, 455, 475, 488, 503, 513, 556, 557, 593, 603, 610, 613, 635, 708], "q = (1/2, 0, 1/2)": [48, 83, 99, 129, 148, 158, 158, 165, 199, 222, 228, 248, 279, 281, 312, 336, 348, 361, 370, 384, 389, 409, 413, 418, 431, 456, 457, 470, 504, 516, 529, 538, 555, 564, 590, 610, 633, 646, 697], "q = (1/2, 1/2, 0)": [56, 75, 116, 118, 148, 164, 183, 198, 220, 240, 241, 274, 278, 301, 303, 335, 350, 356, 358, 377, 380, 385, 396, 418, 432, 440, 451, 488, 498, 531, 534, 537, 548, 572, 593, 611, 611, 702, 716], "q = (0, 1/2, 1/2)": [57, 80, 114, 120, 138, 150, 170, 186, 208, 235, 248, 258, 268, 305, 309, 324, 343, 348, 361, 378, 388, 395, 405, 417, 423, 453, 460, 482, 483, 520, 526, 526, 561, 584, 594, 609, 631, 661, 705], "q = (1/2, 1/2, 1/2)": [68, 80, 111, 129, 138, 162, 178, 202, 222, 238, 241, 274, 278, 300, 304, 335, 353, 356, 359, 378, 381, 382, 400, 421, 434, 440, 450, 501, 509, 525, 526, 539, 547, 589, 591, 598, 612, 677, 726], "q = (1/2, 0, 0)": [72, 78, 93, 107, 111, 148, 160, 204, 213, 214, 229, 246, 274, 281, 308, 334, 347, 360, 370, 388, 389, 408, 414, 420, 432, 456, 468, 469, 491, 503, 513, 545, 561, 571, 609, 620, 633, 643, 699], "q = (0, 1/2, 0)": [72, 85, 105, 135, 136, 152, 154, 192, 213, 223, 251, 259, 267, 299, 308, 324, 342, 348, 361, 384, 393, 394, 404, 420, 424, 454, 467, 487, 497, 506, 513, 534, 553, 574, 600, 609, 647, 667, 676]}, "dispersion_cm-1": {"(ζ, 0, 0)": {"ζ = 0": [0, 0, 0, 88, 104, 128, 164, 167, 182, 217, 219, 222, 244, 301, 313, 326, 352, 375, 382, 386, 388, 398, 404, 418, 419, 459, 471, 490, 503, 508, 515, 552, 573, 587, 610, 614, 637, 667, 714], "ζ = 1/4*": [34, 64, 79, 110, 117, 137, 154, 161, 209, 212, 229, 232, 247, 302, 312, 327, 353, 367, 371, 384, 394, 398, 413, 417, 439, 445, 463, 478, 501, 514, 528, 533, 571, 575, 609, 614, 632, 661, 707], "ζ = 1/2": [72, 78, 93, 107, 111, 148, 160, 204, 213, 214, 229, 246, 274, 281, 308, 334, 347, 360, 370, 388, 389, 408, 414, 420, 432, 456, 468, 469, 491, 503, 513, 545, 561, 571, 609, 620, 633, 643, 699]}, "(0, ζ, 0)": {"ζ = 0": [0, 0, 0, 88, 110, 164, 166, 181, 182, 216, 217, 222, 253, 301, 313, 331, 338, 352, 380, 387, 396, 398, 404, 418, 430, 449, 459, 473, 490, 508, 523, 552, 583, 593, 610, 614, 637, 664, 702], "ζ = 1/4*": [51, 73, 84, 101, 144, 159, 163, 167, 201, 215, 224, 238, 271, 293, 307, 327, 343, 359, 375, 379, 389, 396, 402, 417, 436, 451, 465, 478, 487, 509, 527, 536, 569, 585, 600, 623, 637, 666, 688], "ζ = 1/2": [72, 85, 105, 135, 136, 152, 154, 192, 213, 223, 251, 259, 267, 299, 308, 324, 342, 348, 361, 384, 393, 394, 404, 420, 424, 454, 467, 487, 497, 506, 513, 534, 553, 574, 600, 609, 647, 667, 676]}, "(0, 0, ζ)": {"ζ = 0": [0, 0, 0, 88, 104, 128, 164, 177, 182, 217, 222, 234, 259, 301, 310, 313, 332, 352, 378, 385, 388, 398, 400, 404, 418, 432, 459, 471, 490, 506, 508, 552, 556, 592, 610, 612, 614, 637, 703], "ζ = 1/4*": [31, 35, 74, 87, 95, 127, 163, 178, 183, 210, 221, 234, 249, 303, 310, 315, 332, 351, 379, 385, 388, 396, 398, 404, 418, 437, 457, 473, 488, 505, 510, 553, 558, 593, 607, 612, 613, 636, 706], "ζ = 1/2": [45, 54, 81, 87, 112, 128, 163, 180, 187, 192, 221, 234, 240, 305, 311, 317, 332, 351, 380, 386, 388, 394, 396, 403, 418, 444, 455, 475, 488, 503, 513, 556, 557, 593, 603, 610, 613, 635, 708]}}, "density_of_states": {"bin_width_cm-1": 40, "percent_of_modes": [0, 4, 5, 6, 6, 8, 4, 6, 6, 11, 8, 6, 7, 6, 6, 6, 2, 2, 0]}, "mean_frequency_cm-1": 369, "mean_frequency_by_element_cm-1": {"Sr": 120, "Ti": 296, "O": 436}, "debye_temperature_of_the_mean_frequency_K": 708, "widest_gap_cm-1": 0, "zero_point_energy_meV_per_atom": 68.6, "vibrational_free_energy_meV_per_atom": {"50 K": 68, "100 K": 67, "200 K": 59, "298 K": 44, "600 K": -37, "1000 K": -200}, "vibrational_entropy_J_per_K_mol_atoms": {"50 K": 1.1, "100 K": 4.0, "200 K": 11.2, "298 K": 17.9, "600 K": 32.8, "1000 K": 45.0}, "isochoric_heat_capacity_J_per_K_mol_atoms": {"50 K": 2.4, "100 K": 6.7, "200 K": 14.5, "298 K": 18.8, "600 K": 23.1, "1000 K": 24.2}, "isochoric_specific_heat_at_298_K_J_per_g_K": 0.601, "mean_on_site_force_constant_N_per_m": {"Sr": 100, "Ti": 324, "O": 199}, "rms_displacement_along_one_axis_at_298_K_Å": {"Sr": 0.105, "Ti": 0.076, "O": 0.082}, "rms_displacement_along_one_axis_at_0_K_Å": {"Sr": 0.045, "Ti": 0.041, "O": 0.054}, "rms_displacement_by_axis_at_298_K_Å": {"Sr": {"a": 0.115, "b": 0.109, "c": 0.088}, "Ti": {"a": 0.062, "b": 0.064, "c": 0.091}, "O": {"a": 0.073, "b": 0.074, "c": 0.091}}}, "structure": {"cell": {"a": 6.006, "b": 6.022, "c": 6.625, "alpha": 63.21, "beta": 78.73, "gamma": 60.62}, "sites": [["Sr", "1a", 0, 0, 0], ["Ti", "2i", 0.0101, 0.7191, 0.553], ["Ti", "2i", 0.4984, 0.2485, 0.5053], ["O", "2i", 0.155, 0.3245, 0.6807], ["O", "2i", 0.1575, 0.8432, 0.6777], ["O", "2i", 0.3058, 0.6842, 0.342], ["O", "2i", 0.319, 0.1868, 0.328]], "relaxed_in": "r²SCAN+U (U = 1.4 eV on Ti)", "starting_structure": "a calculated one from the Alexandria database"}, "ground_state": {"method": "r²SCAN+U", "program": "dft", "energy_above_hull_meV_per_atom": 78, "magnetic_order": "antiferromagnetic"}, "notes_on_the_results": {"notes": ["The zone's boundary is listed only where a wave doubles the cell. The softest mode there has 64% of its kinetic energy on Ti and 36% on O.", "The spectrum has no gap wider than 6 cm⁻¹.", "The forces are those of its calculated antiferromagnetic order at 0 K.", "Its d or f orbitals are ordered, and how its modes split depends on which of their states the search found.", "The remaining notes are on the crystal's structure and ground state.", "The crystal's relaxation began in space group C2/m with 13 atoms in the primitive cell, and didn't keep that symmetry.", "Against the structure on which the magnetic orders were first compared, the lowest one's relaxation shifts atoms by up to 0.07 Å."]}, "run_times": {"this_property": ["r²SCAN+U single point, 352 runs (spin-polarised): from 2.1 min (26 atoms, 192 k-points) to 12 min (52 atoms, 96 k-points) on 16 vCPUs, summing to 31 h.", "PBEsol+U single point, 4 runs (spin-polarised): from 17 s (26 atoms, 32 k-points) to 70 s (26 atoms, 108 k-points) on 16 vCPUs (AMD EPYC), summing to 2.5 min.", "PBEsol+U search for the lowest filling of the orbitals (26 atoms, 8 k-points, spin-polarised, light settings): 2.8 min on 4 vCPUs (AMD EPYC).", "PBEsol+U relaxation (26 atoms, 32 k-points, spin-polarised, 6 steps): 46 s on 16 vCPUs (AMD EPYC).", "PBEsol+U single point with band energies, 3 runs (13 atoms, 6×6×6 k-mesh, spin-polarised): from 28 s (bands at 15 k-points) to 47 s (bands at 228 k-points) on 16 vCPUs (AMD EPYC), summing to 1.9 min.", "PBEsol+U DFPT permittivity and Born charges with their ground state (13 atoms, 100 k-points, 144-point k-mesh for the field's response in a reduced basis, 8×8×8 k-mesh for the sum of the electric susceptibility, spin-polarised): 4.8 min on 16 vCPUs (AMD EPYC).", "phonopy, phonon spectrum and thermal properties from given force constants (13 atoms): 18 s on 4 vCPUs (Intel Xeon).", "phonopy, phonon density of states from given force constants (13 atoms): 7 s on 4 vCPUs (Intel Xeon).", "phonopy, phonon dispersion from given force constants (13 atoms): 2 s on 4 vCPUs (Intel Xeon).", "Together these used 506 vCPU-hours."]}}